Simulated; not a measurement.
{"material": "amorphous Ge₇₂La₅Te₂₃ oxide", "nominal_atomic_percent": {"Ge": 24.2, "La": 1.68, "O": 66.39, "Te": 7.73}, "how_its_cells_were_made": "The learned potential PET-MAD-S 1.6 cooled 6 melts of about 100 atoms (starting temperature 3100 to 3600 K) at 67 to 78 K/ps, with its pressure corrected to DFT's, to 45% of their starting temperature, and then to 300 K in a few ps. VASP, in r²SCAN+rVV10 without spin, then relaxed each glass's atoms and volume at 0 K. Springs kept the hot anions from pairing. So fast a quench leaves more disorder than a real glass has, and the composition may really crystallise or unmix.", "cell": "Number 4 of 6. One cell's values scatter about the glass's.", "atoms_in_the_cell": {"Ge": 25, "O": 66, "Te": 8}, "structure": {"method": "A learned potential's quench, last relaxed in r²SCAN+rVV10 by our DFT code.", "cubic_cell_side_angstrom": 11.631, "positions_angstrom": {"Ge": [[10.09, 8.68, 5.56], [7.32, 8.12, 7.2], [8.41, 8.36, 3.07], [10.73, 5.58, 4.88], [2.28, 6.46, 8.8], [11.49, 10.91, 2.14], [1.28, 4.1, 3.57], [9.34, 2.92, 5.38], [8.36, 9.79, 9.58], [11.12, 0.09, 5.3], [6.19, 10.78, 6.21], [3.19, 2.7, 11.24], [0.57, 3.94, 0.45], [0.74, 6.93, 11.53], [5.49, 1.42, 1.46], [5.74, 3.41, 9.4], [7.61, 5.26, 11.58], [7.18, 1.25, 4.01], [9.42, 7.79, 0.09], [8.45, 2.42, 11.54], [1.5, 2.3, 6.15], [0.54, 1.07, 11.3], [6.05, 6.36, 2.76], [2.01, 8.57, 2.07], [5.12, 5.67, 7.41]], "O": [[0.18, 11.11, 3.83], [7.23, 8.69, 8.87], [9.46, 1.14, 0.51], [0.66, 3.0, 4.77], [0.51, 3.52, 2.13], [2.2, 1.33, 10.76], [9.86, 10.45, 1.72], [10.41, 10.43, 6.26], [6.77, 2.02, 0.41], [3.07, 9.2, 6.04], [8.5, 9.23, 11.25], [1.74, 7.69, 7.67], [11.48, 11.37, 10.43], [4.09, 3.29, 9.9], [1.34, 5.01, 8.66], [9.99, 1.35, 4.96], [8.62, 2.53, 9.81], [3.03, 4.25, 3.58], [7.32, 7.13, 3.7], [9.62, 3.45, 7.0], [11.46, 5.43, 11.59], [5.69, 1.74, 3.2], [5.66, 4.05, 7.77], [4.91, 9.96, 3.58], [8.64, 6.47, 10.86], [5.43, 11.34, 1.23], [0.63, 2.79, 7.6], [2.26, 4.1, 0.05], [6.84, 11.23, 7.73], [9.78, 4.24, 4.31], [4.03, 6.32, 8.6], [1.01, 0.59, 6.11], [0.28, 8.57, 5.68], [4.76, 7.52, 2.54], [0.61, 5.67, 3.96], [4.05, 2.31, 1.08], [7.36, 9.59, 2.31], [8.67, 4.01, 0.6], [3.15, 2.71, 6.02], [4.54, 11.31, 5.85], [11.44, 2.67, 11.14], [2.02, 7.18, 10.37], [8.09, 11.51, 9.88], [11.42, 5.46, 6.53], [9.99, 9.59, 8.93], [9.36, 7.55, 1.81], [9.25, 9.4, 4.19], [8.28, 0.85, 2.73], [6.61, 6.05, 1.13], [5.6, 4.88, 3.55], [0.61, 0.63, 1.36], [11.05, 8.01, 11.15], [9.02, 8.11, 6.86], [9.96, 7.08, 4.64], [2.33, 8.66, 3.79], [7.19, 11.45, 4.96], [4.2, 5.46, 5.89], [10.21, 0.73, 8.16], [6.61, 6.53, 7.19], [7.64, 2.63, 5.0], [0.56, 9.41, 1.65], [6.56, 4.63, 10.33], [6.2, 1.75, 9.18], [1.64, 7.0, 1.41], [3.26, 9.57, 1.37], [6.32, 9.04, 6.11]], "Te": [[4.47, 3.87, 4.8], [11.28, 10.92, 8.53], [1.91, 7.67, 5.75], [3.36, 10.45, 4.59], [7.93, 1.21, 8.46], [11.19, 4.29, 8.03], [8.27, 11.31, 1.22], [5.17, 9.34, 1.71]]}}, "density": {"method": "The volume that VASP's r²SCAN+rVV10 gave after the learned potential's quench.", "known_error": "It was 4% from the measured density (root mean square) in 45 oxide glasses and dense films.", "g_per_cm3": 4.11}, "thermal_conductivity": {"method": "Calculated by the harmonic theory of Allen and Feldman, in r²SCAN+rVV10 without spin, by our plane-wave PAW DFT code. That relaxed the cell's atoms again at its volume, to 0.003 eV/Å, and found its force constants by perturbation theory, at 500 eV and Γ. They were interpolated to 4×4×4 wavevectors, with the long-ranged forces of the Born charges. A mode's diffusivity sums its couplings to the others by the heat flux, and we gave that sum's delta function a Gaussian's standard deviation of 1 meV, which is four spacings of the lower half of the modes. The modes have Bose–Einstein statistics, and the structure is frozen at every temperature. Anharmonicity, the long free paths of sound waves, any electrons' heat and a film's interfaces are left out.", "known_error": "It usually reads low, and it failed its check on films. For about 55 bulk oxide glasses at room temperature, it gave a median 0.8 of the measured value, and 0.65 to 1.1 for eight in ten. About a quarter of those were measured as diffusivities, which we multiplied by our own heat capacities. For 19 oxide and nitride films the median was 0.8 too, but that range was 0.5 to 1.6, and it predicted the changes between one laboratory's films no better than assuming none. In–Zn and In–Ga–Zn oxides read 0.45 to 0.75, and no oxide of Hf or Zr could be checked. Other temperatures are nearly unchecked, and the cold values can be much lower still, as Si₃N₄'s was at 100 K.", "at_300_k_w_per_m_k": 0.523, "along_x_y_and_z_at_300_k_w_per_m_k": [0.52, 0.578, 0.471], "by_temperature_w_per_m_k": {"100 K": 0.33, "150 K": 0.414, "200 K": 0.464, "250 K": 0.498, "300 K": 0.523, "400 K": 0.556, "500 K": 0.576, "600 K": 0.588}}, "dielectric_response": {"method": "Perturbation theory in r²SCAN+rVV10 by our DFT code, on a shifted 2×2×2 mesh, with the ions' part from the harmonic modes at Γ. One soft mode can dominate that part in a cell.", "known_error": "These weren't themselves checked against measurements. In 356 oxide cells both constants were a median 2% above those of a method in VASP, whose static constant erred by about 25% against measured oxides. That one was 1.6 to 1.8 times too high for five of nine films with much La or Zr, and only 0.4 to 0.6 of the four highest measured constants, those of Nb₂O₅, SrTa₂O₆, LaLuO₃ and a bismuth borate.", "electronic_dielectric_constant": 3.03, "static_dielectric_constant": 8.06, "mean_born_charges_e": {"Ge": 3.47, "O": -1.8, "Te": 4.0}}, "run_times": ["r²SCAN+rVV10 relaxation, perturbation theory with a field and Allen–Feldman sums in our DFT code (99 atoms): 693 s on 16 vCPUs (AMD EPYC)."]}